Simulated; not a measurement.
{"formula": "SrMnRuGe2", "space_group": "I-4m2", "property": "relaxed structure and formation energy", "method": {"name": "r²SCAN", "program": "dft", "known_error": "On magnetic metals in our tests, it missed measured formation enthalpies by 0.08 eV per atom and volumes by 2% on average. Its competing phases and elements may have used one too. Put on one zero, their energies agreed within 0.13 meV per atom in nine of ten, but about one magnetic run in fifty ended in another state."}, "notes": ["A learned potential took the relaxation's first steps, and DFT finished it. No distortion of lower symmetry was looked for, except any that an order of spins or orbitals brings, so the crystal may be unstable against one.", "The hull is built from a list of measured and predicted phases of these elements, in the same method. Most of those were relaxed by a learned potential and then loosely by DFT, which in a few left the potential's cell as it was.", "In our tests the cohesive energies of 22 transition metals missed by 0.4 eV per atom on average, and a compound carries its elements' errors in proportion.", "The states at the Fermi level are averaged over about 0.1 eV.", "Our list of phases has no other structure of this formula, so none was compared.", "r²SCAN can give a metal moments that are too large, or that the real one lacks, and can choose the wrong order."], "values": {"formation_energy_eV_per_atom": -0.503, "energy_above_hull_meV_per_atom": 33, "cohesive_energy_eV_per_atom": 4.32, "band_gap_eV": 0.0, "states_at_fermi_level_per_eV_per_atom": 0.39, "unenhanced_sommerfeld_coefficient_mJ_per_K2_per_mol_of_atoms": 0.93, "density_g_per_cm3": 6.7, "volume_Å3_per_atom": 19.28, "magnetic_order": "ferromagnetic", "kind_of_order_is_decided_in_this_method": true, "net_moment_μB_per_formula_unit": 2.91, "dimensions_of_bonding": 3, "is_polar": false, "nearest_neighbours_Å": {"Mn–Ge": 2.48, "Ru–Ge": 2.48, "Sr–Ge": 3.26}, "neighbours": {"Sr": "8 Ge at 3.26 Å, 4 Mn at 3.50 Å and 4 Ru at 3.50 Å", "Mn": "4 Ge at 2.48 Å, 4 Ru at 2.92 Å and 4 Sr at 3.50 Å", "Ru": "4 Ge at 2.48 Å, 4 Mn at 2.92 Å and 4 Sr at 3.50 Å", "Ge": "2 Mn at 2.48 Å, 2 Ru at 2.48 Å, 1 Ge at 2.91 Å and 4 Sr at 3.26 Å"}, "lowest_mixture_of_other_formulas": [{"formula": "SrMn2Ge2", "space_group": "I4/mmm", "share_of_atoms": 0.5, "formation_energy_eV_per_atom": -0.521, "structure_is_from": "the Materials Project"}, {"formula": "SrRu2Ge2", "space_group": "Fddd", "share_of_atoms": 0.5, "formation_energy_eV_per_atom": -0.55, "structure_is_by_analogy": true}], "energy_above_that_mixture_meV_per_atom": 33}, "structure": {"cell": {"a": 4.131, "c": 11.3}, "sites": [["Sr", "2a", 0, 0, 0], ["Mn", "2c", 0, 0.5, 0.25], ["Ru", "2d", 0, 0.5, 0.75], ["Ge", "4e", 0, 0, 0.3713]], "relaxed_in": "r²SCAN", "before_relaxation": {"source": "a calculated one from the Alexandria database", "space_group": "I-4m2", "cell": {"a": 4.157, "c": 11.164}, "sites": [["Sr", "2a", 0, 0, 0], ["Mn", "2c", 0, 0.5, 0.25], ["Ru", "2d", 0, 0.5, 0.75], ["Ge", "4e", 0, 0, 0.3703]]}}, "notes_on_the_results": {"notes": ["The formation energy is relative to fcc Sr (ferromagnetic in r²SCAN, unlike the real metal; the moments lower that metal by about 8 meV per Sr atom), antiferromagnetic δ-Mn (lower in r²SCAN than its usual form), hcp Ru and diamond Ge."]}, "run_times": {"relaxation_and_ground_state": ["The learned potential PET-OMat, first guess at the structure, which DFT may not use (5 atoms): 13 s on 4 vCPUs (AMD EPYC).", "r²SCAN single point, 7 runs (spin-polarised): from 9 s (5 atoms, 100 k-points) to 43 s (5 atoms, 1,152 k-points) on 4 vCPUs (AMD EPYC), summing to 2.9 min.", "r²SCAN single point, 4 runs (spin-polarised): from 15 s (10 atoms, 576 k-points) to 40 s (20 atoms, 288 k-points) on 16 vCPUs (AMD EPYC), summing to 92 s.", "r²SCAN relaxation (5 atoms, 400 k-points, spin-polarised, 5 steps): 26 s on 4 vCPUs (AMD EPYC).", "r²SCAN relaxation, 2 runs (spin-polarised): 18 s (10 atoms, 196 k-points, 5 steps) and 47 s (20 atoms, 288 k-points, 4 steps) on 16 vCPUs (AMD EPYC).", "r²SCAN single point with band energies (5 atoms, 1,152 k-points, bands at 187 k-points, spin-polarised): 18 s on 16 vCPUs (AMD EPYC).", "Together these used 61 vCPU-minutes."]}}